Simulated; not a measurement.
{"formula": "Cu3SiO4", "space_group": "I-42m", "property": "Bader charges", "method": {"name": "r²SCAN, with Bader's analysis of the density", "program": "our DFT code", "known_error": "In our tests on over 100 crystals, our DFT code's and VASP's mean charges of an element differed by 0.01 e in the median, and by about 0.3 e at most, in perchlorates, where our DFT code's match a calculation with all the electrons."}, "notes": ["Sites are numbered by element in the order of the structure's list, and are given only where an element's atoms differ by 0.05 e or more.", "A Bader charge is not an oxidation state: in a salt it's usually smaller, and in an alloy it also counts how the atoms share the space.", "Our own script averages the atoms' charges, and gives any maximum of the density on a bond between two like atoms of a non-metal or metalloid to those atoms.", "Electrons between the atoms, as in an electride, count as an atom's unless the density has a maximum there.", "The remaining notes are on the crystal's structure and ground state.", "r²SCAN binds monovalent Cu in oxides too weakly against divalent Cu and the metal, by about 0.1 eV for each Cu atom in our test against measurement. So it makes Cu₂O unstable against CuO and Cu, though the real one is stable.", "Without a U, r²SCAN can turn an insulating oxide or halide with moments into a metal.", "r²SCAN can give a metal moments that are too large, or that the real one lacks, and can choose the wrong order."], "caution": "The crystal's structure or ground state is in some doubt; see the notes after the results.", "values": {"mean_charges_e": {"Cu": 0.87, "Si": 3.3, "O": -1.48}, "charges_of_unlike_sites_e": {"Cu1": 0.93, "Cu2": 0.85}, "mean_basin_volumes_Å3": {"Cu": 11.8, "Si": 2.8, "O": 12.4}}, "structure": {"cell": {"a": 4.44, "c": 8.912}, "sites": [["Cu", "2a", 0, 0, 0], ["Cu", "4d", 0, 0.5, 0.25], ["Si", "2b", 0, 0, 0.5], ["O", "8i", 0.2137, 0.2137, 0.3947]], "relaxed_in": "r²SCAN", "starting_structure": "a calculated one from the Open Quantum Materials Database"}, "ground_state": {"method": "r²SCAN", "program": "our DFT code", "energy_above_hull_meV_per_atom": 144, "magnetic_order": "ferromagnetic", "kind_of_order_is_decided_in_this_method": false}, "notes_on_the_results": {"notes": ["The remaining notes are on the crystal's structure and ground state.", "The magnetic order is undecided, since the lowest states are too close to rank with confidence.", "The Cu ions lie on a symmetry axis and, by a rough count from the net moment, may have their d level partly filled, and no run started from a Jahn–Teller distortion that alternates from ion to ion. So r²SCAN could have missed a gap that needs such a distortion, or an order of the orbitals or charges."]}, "run_times": {"this_property": ["Our DFT code, r²SCAN single point with Bader charges (8 atoms, 1,024 k-points, spin-polarised): 88 s on 4 vCPUs (AMD EPYC)."]}}